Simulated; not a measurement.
{"formula": "ZnCr2(SeO3)4", "space_group": "Pc", "property": "band gap", "method": {"name": "HSE06, without phonons or spin–orbit coupling", "program": "dft", "known_error": "In our tests on 44 magnetic insulators of 3d metals, HSE06 missed the measured gap, mostly an edge of absorption, by 0.7 eV on average, and was usually too wide."}, "notes": ["The least direct gap is taken within one spin.", "Excitations within a partly filled d shell can absorb light far below this gap.", "Coordinates of k are in the reciprocal axes of the conventional cell.", "The remaining notes are on the crystal's structure and ground state.", "r²SCAN+U can choose the wrong magnetic order, or give one to a crystal that really has none."], "caution": "The crystal's structure or ground state is in some doubt; see the notes after the results.", "values": {"band_gap_eV": 3.96, "gap_type": "indirect", "valence_top_at": "zone-boundary point k = (0, 0.5, 0)", "conduction_bottom_at": "Γ", "least_direct_gap_eV": 4.03, "least_direct_gap_at": "Γ", "sizes_of_the_largest_moments_within_atomic_spheres_μB": {"Cr": 2.44}}, "structure": {"cell": {"a": 8.104, "b": 7.965, "c": 7.993, "beta": 91.87}, "sites": [["Zn", "2a", -0.005, 0.1027, 0.007], ["Cr", "2a", 0.1569, 0.2539, 0.4155], ["Cr", "2a", 0.6534, 0.2411, 0.9106], ["Se", "2a", 0.3415, 0.0744, 0.1124], ["Se", "2a", 0.4764, 0.4391, 0.5823], ["Se", "2a", 0.7396, 0.1814, 0.3337], ["Se", "2a", 0.9771, 0.4097, 0.7187], ["O", "2a", 0.0604, 0.4772, 0.3791], ["O", "2a", 0.1436, 0.2996, 0.6562], ["O", "2a", 0.171, 0.1926, 0.1733], ["O", "2a", 0.2208, 0.0157, 0.4549], ["O", "2a", 0.3855, 0.3295, 0.4176], ["O", "2a", 0.4339, 0.2252, 0.0039], ["O", "2a", 0.5787, 0.2761, 0.6779], ["O", "2a", 0.6355, 0.0051, 0.3633], ["O", "2a", 0.6408, 0.4763, 0.9781], ["O", "2a", 0.788, 0.1701, 0.1234], ["O", "2a", 0.8887, 0.251, 0.8357], ["O", "2a", 0.9326, 0.1315, 0.4202]], "relaxed_in": "r²SCAN+U (U = 1 eV on Cr)", "starting_structure": "a guess, made by putting other elements into another crystal's structure, and relaxing or resizing it with learned potentials"}, "ground_state": {"method": "r²SCAN+U", "program": "dft", "energy_above_hull_meV_per_atom": 0, "band_gap_eV": 2.65, "magnetic_order": "ferromagnetic", "kind_of_order_is_decided_in_this_method": false}, "notes_on_the_results": {"notes": ["Both edges belong to the majority spin.", "The remaining notes are on the crystal's structure and ground state.", "The magnetic order is undecided, since the lowest states are too close to rank with confidence.", "The gap depends on the order: in r²SCAN+U and on the same k-points, another state, with opposed spins and no net moment, has a gap that is 0.23 eV wider."]}, "run_times": {"this_property": ["HSE06 single point with band energies (38 atoms, 3×3×3 k-mesh, bands at 8 k-points, spin-polarised): 1.9 min on 32 vCPUs (AMD EPYC)."]}}